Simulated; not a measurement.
{"formula": "Pu2BrCl4", "space_group": "R-3m", "property": "orbital make-up of the electronic states", "method": {"name": "r²SCAN+U (U = 1 eV on Pu), with Löwdin's projections of the states", "program": "dft", "known_error": "We haven't tested it with a U on an f shell, and without a U another choice of orbitals often changes a share by 10 to 60% of itself, and typically moves a centre by 0.1 eV, or by 0.3 for an early metal's d and 0.7 for a metal's p."}, "notes": ["The DFT code projects the states on free atoms' orbitals, made orthogonal by Löwdin's method, and our own script averages over energy, so counts and shares are approximate.", "A shell's centre is the mean energy of the middle 80% of its filled states, over all its element's atoms, and its marks are the means around their 10% and 90% points. Its count includes its share of the bonds, so a formally empty shell has one too.", "Energies are from the Fermi level, and states are counted down to −12 eV, or −17 for Pu 6d, Br 4p and Cl 3p. A shell may have gaps between its marks, so its centre is a mean and needn't be a level. Weight in a distant band can pull a mark far out, and the centre too.", "The U lowers the filled states of the shell that it acts on and raises the empty ones, so these figures depend on its size.", "In reality the 5f states of Pu are much changed by spin–orbit coupling and by correlation, which are left out, so their figures are only a rough guide.", "Densities of states are of both spins, and are converged to about 5%, except beside narrow peaks and in dips. Those at the Fermi level are averaged over about 0.1 eV, so beside a steep edge they take in its tail.", "The rest of the states lies in shells that aren't named, such as most elements' outer s, or in no orbital, as between the atoms. Most metals' empty p shells aren't projected on, so their neighbours' counts and shares take in part of that weight.", "The d shell of Pu is wide enough to take in part of the neighbours' states, so its weight in the filled states and at the Fermi level can be too high.", "These states are calculated without spin–orbit coupling, which would split Br 4p.", "The remaining notes are on the crystal's structure and ground state.", "In our tests, r²SCAN+U put plutonium's dihalides, Pu₂Cl₅ and Pu₂Br₅ 40 to 110 meV per atom below mixtures of the metal and the trihalide. That is doubtful, since a study of the phase diagram of Pu and PuCl₃ found no lower chloride (Los Alamos report LADC-5728).", "The ground state's moments on plutonium are the spins alone, without the orbital moments that spin–orbit coupling brings. The real moments on plutonium, and their order, may be quite different, and in many such metals they vanish.", "r²SCAN+U can choose the wrong magnetic order, or give one to a crystal that really has none."], "caution": "The crystal's structure or ground state is in some doubt; see the notes after the results.", "values": {"filled_shells": {"Pu 6d": {"electrons_per_atom": 1.2, "centre_eV": null, "lower_mark_eV": null, "upper_mark_eV": -3.8}, "Pu 5f": {"electrons_per_atom": 5.6, "centre_eV": -1.38, "lower_mark_eV": -2.3, "upper_mark_eV": -0.6}, "Br 4p": {"electrons_per_atom": 5.3, "centre_eV": -3.59, "lower_mark_eV": -4.9, "upper_mark_eV": -3.1}, "Cl 3p": {"electrons_per_atom": 5.4, "centre_eV": -5.25, "lower_mark_eV": -6.4, "upper_mark_eV": -4.1}}, "states_at_the_fermi_level_per_eV_per_atom": 1.18, "mean_states_per_eV_per_atom_in_ranges_from_the_fermi_level": {"−1.5 to 0 eV": 0.63, "−0.3 to 0 eV": 0.47, "0 to 0.3 eV": 0.48, "0 to 1.5 eV": 0.29}, "shares_at_the_fermi_level_percent": {"Pu 5f": 96, "Cl 3p": 1, "Pu 6d": 1, "Br 4p": 1, "the rest": 1}, "states_at_the_fermi_level_per_eV_per_atom_of_its_element": {"Pu 6d": 0.026, "Pu 5f": 3.97, "Br 4p": 0.042, "Cl 3p": 0.03}}, "structure": {"cell": {"a": 4.936, "c": 29.543}, "sites": [["Pu", "6c", 0, 0, 0.0985], ["Br", "3a", 0, 0, 0], ["Cl", "6c", 0, 0, 0.1984], ["Cl", "6c", 0, 0, 0.4127]], "relaxed_in": "r²SCAN+U (U = 1 eV on Pu)", "starting_structure": "a calculated one from the Alexandria database"}, "ground_state": {"method": "r²SCAN+U", "program": "dft", "energy_above_hull_meV_per_atom": 51, "magnetic_order": "ferromagnetic", "kind_of_order_is_decided_in_this_method": false}, "notes_on_the_results": {"notes": ["Part of Pu 6d lies far down, among the s bands, which pull its lower mark down to −13.7 eV, and can pull its centre too, which comes out at −6.04 eV, so neither is given as a value.", "Within 1.5 eV of the Fermi level the density of states, per eV and atom and averaged over about 0.1 eV, is highest (2.42) at −1.00 eV. It stays above half of that from −1.13 to −0.93 eV. Unaveraged, it is under 0.002, as in a gap or a very light band, from about −0.82 to −0.12 eV.", "The remaining notes are on the crystal's structure and ground state.", "The magnetic order is undecided, since the lowest states are too close to rank with confidence.", "The electrons with a U may settle in several states, and this is the lowest that a search found in this cell.", "The crystal comes out as a metal with its U, which suits insulators: a U favours moments, and an order of charges or orbitals that would open a gap can be missed."]}, "run_times": {"this_property": ["r²SCAN+U single point with density of states (7 atoms, 9×9×9 k-mesh, 16×16×16 k-mesh for the density of states, spin-polarised): 80 s on 16 vCPUs (Intel Xeon)."]}}